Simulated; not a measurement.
{"material": "amorphous Si₇₂Zr₂₀B₈ oxide", "family": "silicate glasses and oxynitrides", "design": {"base": "Si", "second": "B", "second_percent": 8, "third": "Zr", "third_percent": 20, "fourth": null, "fourth_percent": 0, "nitrogen": 0}, "nominal_atomic_percent": {"B": 2.7, "O": 66.22, "Si": 24.32, "Zr": 6.76}, "method": "One cell of this glass, which learned potentials quenched from the melt and DFT then relaxed. One cell's values scatter about the glass's. Springs kept the hot anions from pairing. So fast a quench leaves more disorder than a real glass has, and the composition may really crystallise or unmix. VASP then calculated the cells in r²SCAN+rVV10 at one k-point, without spin. A cell counts as relaxed if no force is over 0.15 eV/Å. A learned potential proposes how the ions follow a strain or a field, and directions in which it slides are pinned. That can leave one cell's modulus a fifth too high. The moduli are Voigt's averages, an upper bound. Neighbours are counted within 1.32 times the cation's usual distance to its three nearest anions, and their means are over the cations. The mean bond length averages each kind of bond's median. The formation energy is from the elements' crystals and molecules, whose runs had their own cutoff and k-meshes, with no correction. The electrons' responses are plain r²SCAN's. The spectrum is of independent electrons on a finer mesh, with the empty bands raised by HSE06's shift. Tauc's line is fitted where α is 30,000 to 200,000 per cm, and no gap is given where it ends well below the cells' lowest transitions. The index is at 633 nm, from ε∞ in a finite field, with that spectrum's dispersion.", "check_against_measurements": {"summary": "Against measurements on dense films and bulk glasses of oxides and oxynitrides, this method's mean error, and its root-mean-square error in a change, were: density 1% low and 5% (45 cases); Young's modulus 18% low and 21% (29 cases); index 1% high and 3% (34 cases); dielectric constant κ 3% low and 37% (76 cases); Tauc gap 13% low and 23% (31 cases, and 1 with no value). Over amorphous materials of all sorts, they were 1% high and 2% for 50 bond lengths, and 1% high and 13% for 53 coordination numbers. No formation energy or thermal conductivity was compared.", "properties": {"density": {"bar": "met", "least_change_taken_as_resolved": "12%"}, "Young's modulus": {"bar": "missed, with an error in a change of 21% (23% among films), against a bar of 11% and 64% for predicting no change", "least_change_taken_as_resolved": "26%"}, "refractive index": {"bar": "missed, with an error in a change of 4.1% among films, against a bar of 3.5% and 19% for predicting no change", "least_change_taken_as_resolved": "7%"}, "dielectric constant κ": {"bar": "missed, with an error in a change of 37% (45% among films), against a bar of 15% and 90% for predicting no change", "least_change_taken_as_resolved": "57%"}, "Tauc gap": {"bar": "missed, with an error in a change of 23%, against a bar of 9% and 39% for predicting no change", "least_change_taken_as_resolved": "26%"}, "mean bond length": {"bar": "missed, with an error in a change of 2.7% among films, against a bar of 2% and 22% for predicting no change", "least_change_taken_as_resolved": "4%"}, "mean coordination number": {"bar": "missed, with an error in a change of 13% (15% among films), against a bar of 10% and 69% for predicting no change", "least_change_taken_as_resolved": "17%"}}}, "atoms_in_the_cell": {"B": 4, "O": 66, "Si": 24, "Zr": 6}, "density_g_per_cm3": 2.711, "youngs_modulus_gpa": 54.399, "mean_coordination": 4.176, "mean_bond_length_angstrom": 1.709, "formation_energy_ev_per_atom": -3.013, "static_dielectric_constant": 5.656, "refractive_index": 1.584, "tauc_gap_ev": 5.994, "bulk_modulus_gpa": 33.591, "shear_modulus_gpa": 22.112, "electronic_dielectric_constant": 2.47, "hse06_gap_between_levels_at_gamma_ev": 5.539, "failures": [], "structure_from_the_learned_potential": {"cubic_cell_side_angstrom": 11.26, "positions_angstrom": {"B": [[5.107, 10.781, 5.636], [7.765, 5.066, 6.873], [4.915, 3.028, 8.655], [6.332, 8.254, 1.315]], "O": [[2.047, 10.593, 5.488], [8.203, 2.753, 10.889], [7.163, 7.379, 1.944], [7.13, 8.481, 7.859], [8.544, 5.385, 0.839], [3.476, 3.258, 4.922], [4.589, 1.723, 8.914], [10.374, 2.661, 8.361], [6.687, 9.559, 1.211], [7.958, 2.738, 3.885], [1.595, 8.612, 0.874], [6.824, 6.015, 7.072], [9.674, 0.463, 10.848], [9.328, 8.173, 6.527], [9.641, 4.714, 9.938], [11.199, 4.571, 4.64], [0.45, 0.825, 7.041], [3.619, 1.605, 2.797], [1.899, 7.626, 9.766], [0.11, 7.018, 5.611], [10.419, 1.966, 3.969], [3.123, 8.065, 5.741], [4.416, 10.106, 4.68], [2.115, 6.003, 4.368], [4.873, 10.659, 6.984], [1.386, 1.687, 9.41], [7.077, 0.463, 11.156], [2.994, 2.165, 0.247], [8.781, 1.386, 1.82], [7.22, 5.144, 3.238], [0.539, 3.223, 0.078], [4.972, 7.322, 8.677], [10.369, 3.92, 2.337], [1.457, 2.946, 3.251], [2.132, 5.924, 7.001], [4.663, 3.565, 7.4], [10.759, 9.221, 4.383], [4.632, 11.255, 0.862], [10.578, 10.0, 1.503], [5.978, 3.719, 5.14], [10.865, 5.14, 7.633], [7.267, 9.213, 5.177], [1.59, 4.976, 9.314], [8.255, 4.339, 7.981], [3.37, 5.943, 10.939], [5.337, 2.527, 1.004], [0.001, 6.773, 2.962], [3.579, 4.182, 2.303], [4.32, 5.632, 5.733], [2.35, 10.713, 8.051], [6.15, 5.154, 0.758], [8.257, 4.746, 5.65], [0.285, 9.383, 6.945], [2.258, 9.032, 3.436], [5.469, 3.84, 9.676], [3.026, 9.718, 10.237], [1.437, 3.304, 7.334], [0.886, 0.624, 0.531], [0.241, 9.894, 10.244], [7.223, 6.419, 9.625], [8.271, 10.698, 6.722], [8.524, 0.182, 4.103], [6.138, 0.346, 5.22], [5.173, 7.828, 0.738], [0.683, 6.049, 0.271], [5.461, 9.896, 10.059]], "Si": [[1.821, 6.113, 10.425], [10.754, 8.505, 5.816], [3.053, 3.045, 3.368], [4.166, 1.466, 1.284], [7.367, 4.094, 4.45], [1.217, 4.862, 7.737], [10.9, 10.858, 0.196], [8.945, 1.564, 3.407], [0.477, 6.085, 4.342], [1.566, 9.057, 10.615], [4.576, 4.032, 5.844], [8.426, 1.283, 0.244], [1.252, 10.676, 6.883], [7.294, 5.789, 1.787], [2.948, 9.423, 4.814], [7.563, 10.849, 5.222], [1.41, 1.932, 11.016], [11.195, 3.334, 3.582], [8.009, 9.064, 6.652], [5.983, 10.602, 0.186], [0.607, 2.072, 8.031], [2.932, 6.464, 5.69], [6.534, 7.054, 8.32], [9.847, 4.178, 8.427]], "Zr": [[4.177, 7.983, 10.337], [0.459, 8.742, 2.625], [7.48, 4.561, 10.336], [4.399, 4.206, 0.508], [10.566, 4.686, 0.57], [4.137, 11.044, 8.734]]}}, "structure_relaxed_by_dft": {"cubic_cell_side_angstrom": 11.243, "positions_angstrom": {"B": [[5.093, 10.776, 5.614], [7.745, 5.054, 6.884], [4.905, 3.037, 8.652], [6.332, 8.251, 1.341]], "O": [[2.036, 10.58, 5.475], [8.201, 2.767, 10.87], [7.163, 7.374, 1.972], [7.119, 8.483, 7.857], [8.541, 5.394, 0.841], [3.459, 3.244, 4.934], [4.566, 1.731, 8.915], [10.356, 2.657, 8.365], [6.684, 9.56, 1.231], [7.964, 2.713, 3.902], [1.588, 8.598, 0.86], [6.805, 6.006, 7.079], [9.66, 0.473, 10.808], [9.311, 8.158, 6.517], [9.638, 4.729, 9.938], [11.183, 4.547, 4.643], [0.433, 0.81, 7.038], [3.619, 1.593, 2.803], [1.902, 7.622, 9.738], [0.103, 6.992, 5.59], [10.419, 1.928, 3.963], [3.107, 8.056, 5.713], [4.402, 10.101, 4.657], [2.107, 5.997, 4.326], [4.876, 10.65, 6.966], [1.389, 1.686, 9.398], [7.066, 0.472, 11.122], [2.986, 2.156, 0.257], [8.771, 1.386, 1.805], [7.236, 5.124, 3.248], [0.548, 3.236, 0.083], [4.947, 7.322, 8.66], [10.338, 3.896, 2.344], [1.456, 2.941, 3.235], [2.121, 5.9, 6.951], [4.659, 3.576, 7.397], [10.74, 9.202, 4.376], [4.625, 11.235, 0.855], [10.538, 9.982, 1.485], [5.966, 3.7, 5.127], [10.842, 5.135, 7.618], [7.243, 9.195, 5.173], [1.605, 4.972, 9.279], [8.233, 4.333, 8.002], [3.369, 5.936, 10.927], [5.335, 2.526, 1.002], [11.218, 6.741, 2.934], [3.589, 4.174, 2.321], [4.318, 5.627, 5.699], [2.347, 10.7, 8.042], [6.15, 5.151, 0.777], [8.244, 4.719, 5.668], [0.3, 9.343, 6.939], [2.238, 9.026, 3.409], [5.465, 3.846, 9.672], [3.027, 9.716, 10.228], [1.429, 3.287, 7.31], [0.879, 0.621, 0.532], [0.238, 9.885, 10.208], [7.205, 6.435, 9.63], [8.267, 10.69, 6.699], [8.511, 0.153, 4.072], [6.131, 0.357, 5.197], [5.174, 7.817, 0.758], [0.689, 6.054, 0.263], [5.464, 9.863, 10.052]], "Si": [[1.826, 6.104, 10.397], [10.74, 8.479, 5.808], [3.051, 3.031, 3.377], [4.162, 1.463, 1.285], [7.365, 4.069, 4.458], [1.211, 4.849, 7.706], [10.877, 10.844, 0.181], [8.941, 1.542, 3.395], [0.467, 6.061, 4.319], [1.563, 9.051, 10.584], [4.571, 4.026, 5.838], [8.415, 1.291, 0.229], [1.248, 10.652, 6.875], [7.297, 5.784, 1.804], [2.936, 9.414, 4.787], [7.548, 10.83, 5.201], [1.408, 1.936, 11.005], [11.177, 3.309, 3.581], [7.997, 9.054, 6.645], [5.983, 10.59, 0.19], [0.602, 2.064, 8.022], [2.929, 6.453, 5.651], [6.515, 7.057, 8.316], [9.832, 4.178, 8.432]], "Zr": [[4.181, 7.976, 10.342], [0.436, 8.726, 2.609], [7.471, 4.567, 10.317], [4.399, 4.213, 0.527], [10.552, 4.698, 0.591], [4.138, 11.029, 8.72]]}}, "run_times": ["melt and quench on the learned potential PET-MAD-S 1.6 (with VASP's single points, to correct its pressure), 6 runs (98 to 100 atoms): 2,678 to 8,855 s each on 4 vCPUs (AMD EPYC, Intel Xeon).", "r²SCAN+rVV10 relaxation in VASP, 6 runs (98 to 100 atoms): 296 to 762 s each on 16 vCPUs (AMD EPYC, Intel Xeon).", "r²SCAN response to a field in VASP, 4 runs (98 to 100 atoms): 759 to 3,387 s each on 16 vCPUs (AMD EPYC, Intel Xeon).", "r²SCAN+rVV10 force constants in VASP, 4 runs (98 to 100 atoms): 410 to 549 s each on 16 vCPUs (AMD EPYC).", "r²SCAN+rVV10 elastic constants in VASP, 5 runs (98 to 100 atoms): 665 to 994 s each on 16 vCPUs (AMD EPYC, Intel Xeon).", "HSE06 levels in VASP, 4 runs (98 to 100 atoms): 159 to 238 s each on 16 vCPUs (AMD EPYC, Intel Xeon).", "r²SCAN optical spectrum in VASP, 4 runs (98 to 100 atoms): 718 to 1,317 s each on 16 vCPUs (AMD EPYC).", "r²SCAN response to a field in VASP (again, by damped steps, as the Born charges had missed their sum rule) (98 atoms): 1,080 s on 16 vCPUs (Intel Xeon).", "r²SCAN+rVV10 elastic constants in VASP, with no result: 1,149 s on 16 vCPUs (AMD EPYC)."]}